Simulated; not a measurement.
{"formula": "NaLaMgWO6", "space_group": "C2/m", "property": "phonon spectrum", "method": {"name": "harmonic phonons by finite displacements in r²SCAN", "program": "Our DFT code for the forces and phonopy 4.13 for the interpolation, with our own scripts for the force constants and sums", "known_error": "In our tests of r²SCAN, 11 of 136 crystals with a measured structure had an imaginary mode, and in 7 crystals whose lowest mode was at 20i to 73i cm⁻¹, VASP's lay within 9 cm⁻¹ of it."}, "notes": ["The force constants are from frozen waves at 6 distinct wavevectors, on a superlattice that is at least 11 Å across.", "The LO–TO splitting is from Born charges and ε∞ found by perturbation theory in our DFT code with r²SCAN.", "The optical frequencies at Γ are without the shift of the longitudinal modes.", "The zone's boundary is listed only where a wave doubles the cell.", "A negative frequency is an imaginary one.", "Wavevectors q are in the reciprocal axes of the conventional cell.", "The values leave out spin–orbit coupling.", "The remaining notes are on the crystal's structure and ground state.", "In a wide-gap oxide of Ti, V, Nb, Ta, Mo or W, the gap in r²SCAN is typically 0 to 15% below the measured edge of absorption, by our tests."], "caution": "Some of these results are doubtful; see the notes after them.", "structure": {"cell": {"a": 7.768, "b": 7.857, "c": 7.874, "beta": 90.13}, "sites": [["Na", "4g", 0, 0.248, 0], ["La", "4h", 0, 0.2469, 0.5], ["Mg", "4i", 0.252, 0, 0.7547], ["W", "4i", 0.2486, 0, 0.2331], ["O", "4i", 0.0101, 0, 0.2062], ["O", "4i", 0.1969, 0, 0.4941], ["O", "4i", 0.3027, 0, 0.009], ["O", "4i", 0.4902, 0, 0.3083], ["O", "8j", 0.2517, 0.2406, 0.2671]], "relaxed_in": "r²SCAN", "starting_structure": "a measured one from the Crystallography Open Database"}, "values": {"has_imaginary_modes": true, "most_imaginary_frequency_cm-1": -53, "most_imaginary_at": "Γ", "highest_frequency_cm-1": 907, "optical_frequencies_at_gamma_cm-1": [-53, -50, 28, 96, 97, 100, 109, 121, 130, 132, 134, 139, 140, 141, 148, 157, 158, 160, 210, 233, 233, 256, 260, 266, 273, 284, 291, 294, 313, 318, 323, 327, 334, 352, 364, 368, 393, 405, 409, 415, 439, 456, 459, 475, 495, 500, 560, 578, 581, 654, 661, 671, 679, 766, 809, 867, 879], "highest_longitudinal_frequency_at_gamma_cm-1": 906, "frequencies_at_zone_boundary_cm-1": {"q = (1, 0, 0)": [-44, 76, 80, 82, 94, 98, 100, 107, 110, 113, 126, 133, 139, 141, 145, 148, 150, 163, 165, 210, 220, 224, 228, 238, 239, 267, 270, 280, 286, 291, 314, 315, 323, 333, 336, 337, 368, 388, 402, 405, 406, 407, 412, 424, 446, 452, 496, 520, 525, 530, 611, 619, 655, 672, 717, 742, 784, 786, 867, 868], "q = (0, 0, 1/2)": [-38, -18, 51, 52, 86, 93, 96, 104, 111, 118, 120, 126, 129, 132, 132, 145, 147, 151, 158, 158, 165, 169, 218, 220, 260, 266, 271, 277, 285, 292, 308, 318, 327, 329, 344, 347, 357, 367, 372, 381, 412, 425, 437, 454, 461, 465, 478, 494, 498, 577, 579, 612, 653, 662, 675, 685, 763, 836, 881, 907], "q = (1/2, 1/2, 1/2)": [68, 73, 86, 86, 91, 96, 104, 107, 112, 116, 119, 122, 136, 142, 145, 155, 162, 163, 165, 169, 177, 184, 202, 228, 244, 255, 270, 271, 300, 302, 319, 334, 336, 349, 353, 356, 356, 361, 368, 374, 413, 419, 427, 428, 446, 451, 507, 514, 517, 528, 572, 575, 667, 667, 706, 732, 778, 824, 877, 885], "q = (1, 0, 1/2)": [68, 84, 86, 92, 92, 93, 98, 106, 110, 119, 127, 133, 141, 143, 145, 153, 159, 162, 166, 169, 209, 229, 237, 237, 250, 257, 271, 280, 286, 288, 316, 325, 327, 343, 346, 358, 374, 378, 390, 396, 400, 411, 415, 419, 446, 448, 495, 515, 521, 530, 610, 622, 657, 668, 713, 737, 788, 789, 871, 872], "q = (1/2, 1/2, 0)": [78, 78, 86, 86, 93, 96, 104, 105, 117, 121, 123, 129, 132, 134, 148, 154, 159, 159, 166, 167, 174, 180, 205, 230, 257, 260, 275, 284, 291, 294, 298, 318, 331, 340, 342, 359, 361, 373, 375, 395, 409, 410, 424, 432, 447, 465, 508, 508, 515, 538, 571, 578, 666, 669, 716, 742, 774, 823, 869, 878]}, "dispersion_cm-1": {"(ζ, 0, 0)": {"ζ = 0": [-53, -50, 0, 0, 0, 28, 96, 97, 100, 111, 121, 131, 134, 139, 140, 141, 147, 157, 158, 159, 163, 209, 233, 233, 260, 265, 266, 275, 284, 291, 305, 318, 323, 327, 334, 345, 363, 368, 393, 405, 409, 415, 439, 456, 459, 475, 475, 495, 500, 562, 578, 603, 654, 661, 679, 751, 766, 830, 867, 879], "ζ = 1/3*": [-73, 47, 52, 78, 80, 92, 98, 100, 103, 106, 123, 127, 134, 136, 141, 144, 148, 154, 159, 162, 166, 205, 231, 235, 258, 269, 271, 274, 285, 293, 304, 326, 329, 330, 332, 349, 363, 374, 391, 396, 406, 410, 432, 453, 457, 463, 487, 502, 507, 546, 582, 600, 657, 659, 695, 756, 763, 830, 866, 878], "ζ = 1/2*": [-71, 66, 73, 91, 94, 98, 103, 104, 115, 116, 123, 124, 132, 138, 139, 150, 156, 160, 161, 166, 171, 205, 229, 231, 258, 272, 273, 277, 282, 292, 309, 322, 332, 333, 338, 346, 376, 378, 382, 390, 405, 406, 426, 447, 456, 457, 492, 507, 515, 537, 588, 603, 657, 661, 705, 751, 765, 825, 865, 876], "ζ = 1": [-44, 76, 80, 82, 94, 98, 100, 107, 110, 113, 126, 133, 139, 141, 145, 148, 150, 163, 165, 210, 220, 224, 228, 238, 239, 267, 270, 280, 286, 291, 314, 315, 323, 333, 336, 337, 368, 388, 402, 405, 406, 407, 412, 424, 446, 452, 496, 520, 525, 530, 611, 619, 655, 672, 717, 742, 784, 786, 867, 868]}, "(0, ζ, 0)": {"ζ = 0": [-53, -50, 0, 0, 0, 40, 96, 97, 100, 109, 121, 130, 131, 134, 139, 141, 141, 147, 158, 160, 180, 209, 233, 234, 256, 260, 266, 273, 284, 294, 297, 313, 318, 327, 334, 352, 359, 364, 388, 405, 409, 415, 439, 456, 459, 475, 495, 497, 510, 560, 578, 581, 654, 671, 679, 766, 784, 809, 867, 879], "ζ = 1/2*": [53, 63, 82, 90, 90, 100, 100, 108, 114, 121, 124, 135, 139, 142, 143, 146, 149, 156, 166, 169, 178, 190, 209, 232, 254, 264, 281, 284, 285, 295, 306, 316, 323, 325, 332, 351, 365, 373, 376, 390, 407, 408, 435, 441, 445, 462, 497, 509, 527, 534, 592, 592, 654, 674, 698, 752, 791, 799, 870, 877], "ζ = 1": [-44, 76, 80, 82, 94, 98, 100, 107, 110, 113, 126, 133, 139, 141, 145, 148, 150, 163, 165, 210, 220, 224, 228, 238, 239, 267, 270, 280, 286, 291, 314, 315, 323, 333, 336, 337, 368, 388, 402, 405, 406, 407, 412, 424, 446, 452, 496, 520, 525, 530, 611, 619, 655, 672, 717, 742, 784, 786, 867, 868]}, "(0, 0, ζ)": {"ζ = 0": [-53, -50, 0, 0, 0, 28, 96, 97, 100, 110, 129, 131, 134, 139, 140, 141, 147, 157, 158, 160, 160, 209, 233, 238, 257, 260, 266, 274, 284, 291, 303, 318, 323, 327, 332, 334, 357, 368, 393, 402, 405, 415, 439, 456, 459, 470, 475, 495, 500, 577, 578, 612, 654, 661, 679, 681, 766, 833, 879, 906], "ζ = 1/4*": [-46, 19, 33, 35, 52, 59, 92, 97, 103, 114, 126, 130, 132, 133, 138, 139, 153, 154, 157, 159, 163, 206, 212, 228, 258, 264, 270, 276, 285, 292, 305, 321, 324, 326, 336, 339, 358, 368, 387, 388, 409, 421, 438, 455, 460, 467, 477, 494, 499, 577, 579, 612, 654, 662, 676, 684, 764, 834, 880, 907], "ζ = 1/2": [-38, -18, 51, 52, 86, 93, 96, 104, 111, 118, 120, 126, 129, 132, 132, 145, 147, 151, 158, 158, 165, 169, 218, 220, 260, 266, 271, 277, 285, 292, 308, 318, 327, 329, 344, 347, 357, 367, 372, 381, 412, 425, 437, 454, 461, 465, 478, 494, 498, 577, 579, 612, 653, 662, 675, 685, 763, 836, 881, 907]}}, "density_of_states": {"bin_width_cm-1": 50, "percent_of_modes": [1, 10, 15, 10, 5, 9, 9, 8, 7, 4, 5, 3, 1, 4, 3, 2, 2, 3, 0], "percent_imaginary": 0.4}, "mean_frequency_cm-1": null, "zero_point_energy_meV_per_atom": null, "vibrational_entropy_J_per_K_mol_atoms": null, "isochoric_heat_capacity_J_per_K_mol_atoms": null}, "ground_state": {"method": "r²SCAN", "program": "our DFT code", "energy_above_hull_meV_per_atom": 0, "magnetic_order": "none"}, "notes_on_the_results": {"notes": ["There are imaginary modes at 3 of the 6 wavevectors that were calculated. The lowest calculated mode is 53i cm⁻¹ at Γ. It has 93% of its kinetic energy on O. O moves furthest. So the crystal would distort at 0 K, unless zero-point motion prevents it. Heat can make such a structure stable, which harmonic phonons can't show. The interpolation between the waves goes down to 73i cm⁻¹, which may be its own error.", "The sums over the modes don't count as values, since they need every mode to be real. With every imaginary mode, which is 0.4% of all, taken as a real one of the same size, the sums over the zone give a mean frequency of 338 cm⁻¹, a zero-point energy of 62.8 meV per atom, and at 298 K an entropy of 22.0 and a heat capacity of 19.5 J/(K·mol of atoms). The lowest gap in the spectrum runs from 622 to 653 cm⁻¹.", "The dispersion's lines are in the reciprocal axes of the conventional cell, and run from Γ up to the wave that doubles the primitive cell. A point with * is interpolated, which is least sure for the lowest branches, and can make a real mode imaginary. At ζ = 0 the longitudinal modes have their shift for that direction. A mode with * that lies below the lowest calculated one may be the interpolation's own error. Here the interpolation may well make the lowest modes too soft."]}, "run_times": {"this_property": ["Our DFT code, r²SCAN single point, 39 runs (20 atoms, 32 k-points): 16 to 22 s each on 4 vCPUs (AMD EPYC), summing to 13 min.", "Our DFT code, r²SCAN single point, 115 runs (40 atoms, 16 k-points): 10 to 18 s each on 16 vCPUs (AMD EPYC), summing to 26 min.", "Our DFT code, r²SCAN DFPT permittivity and Born charges with their ground state (20 atoms, 32 k-points, further k-points of its own for the field's response): 18 s on 16 vCPUs (AMD EPYC).", "phonopy, phonon spectrum and thermal properties from given force constants (20 atoms): 7 s on 4 vCPUs (AMD EPYC).", "phonopy, phonon density of states from given force constants (20 atoms): 4 s on 4 vCPUs (AMD EPYC).", "phonopy, phonon dispersion from given force constants (20 atoms): 2 s on 4 vCPUs (AMD EPYC).", "Together these used 7.9 vCPU-hours."]}}